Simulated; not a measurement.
{"material": "amorphous Ge₃₆Te₄₂Se₂₂", "nominal_atomic_percent": {"Ge": 36.0, "Se": 22.0, "Te": 42.0}, "how_its_cells_were_made": "A learned potential (a NEP) cooled 6 melts of about 100 atoms (starting temperature 1200 K) at 0.7 K/ps, under 0.3 GPa, and another, PET-MAD, annealed them. VASP, in r²SCAN+rVV10 without spin, then relaxed each glass's atoms and volume at 0 K. The melts were cooled under a load, which was chosen to bring six trial glasses near their measured densities. So fast a quench leaves more disorder than a real glass has, and the composition may really crystallise or unmix.", "cells": 6, "density": {"method": "The volume that VASP's r²SCAN+rVV10 gave after the learned potential's quench.", "known_error": "It was about 4% under the measured density in 32 chalcogenide glasses and films.", "g_per_cm3": 5.08}, "thermal_conductivity": {"method": "Calculated by the harmonic theory of Allen and Feldman, in r²SCAN+rVV10 without spin, by our plane-wave PAW DFT code. That relaxed each cell's atoms again at its volume, to 0.003 eV/Å, and found its force constants by perturbation theory, at 300 eV and Γ. They were interpolated to 4×4×4 wavevectors, with the long-ranged forces of the Born charges. Those forces are left out in cell 4, where the filled and empty levels at that k-point, which may be a defect's, lie within 0.5 eV, and the levels there are smeared by 0.05 eV. A mode's diffusivity sums its couplings to the others by the heat flux, and we gave that sum's delta function a Gaussian's standard deviation of 0.33 to 0.34 meV, which is four spacings of the lower half of the modes. The modes have Bose–Einstein statistics, and the structure is frozen at every temperature. Anharmonicity, the long free paths of sound waves, any electrons' heat and a film's interfaces are left out.", "known_error": "It usually reads low, and it failed its check on changes. For about 35 chalcogenide glasses and films at room temperature, it gave a median of about 0.75 of the measured value, and 0.6 to 1.15 for eight in ten. Most bulk selenides read about 0.7, as did Ge₂Sb₂Te₅, the best-measured film, while one laboratory's films and two Te-rich glasses mostly read high. It followed the changes among bulk Ge–Ga–Se glasses, but among like tellurides it did worse than assuming none. Other temperatures are unchecked, and many such glasses soften or crystallise below 600 K.", "numerical_tests": "In tests on about ten chalcogenide cells, another k-point moved the value at 300 K by up to 4%, and the recommended 500 eV by about 1% at most. Leaving out the Born charges' forces lowered it by 2 to 6%. VASP's force constants, with our own sum, gave 7% more in one cell. Twice the atoms moved GeSe₂'s by −1 ± 3%.", "cautions": ["Some of these results are doubtful; see the notes after them."], "at_300_k_w_per_m_k": 0.135, "its_standard_error_over_the_cells": 0.001, "by_cell_at_300_k_w_per_m_k": {"1": 0.132, "2": 0.135, "3": 0.134, "4": 0.14, "5": 0.133, "6": 0.137}, "thermal_diffusivity_at_300_k_mm2_per_s": 0.108, "by_temperature_w_per_m_k": {"100 K": 0.126, "150 K": 0.131, "200 K": 0.133, "250 K": 0.135, "300 K": 0.135, "400 K": 0.136, "500 K": 0.136, "600 K": 0.136}, "notes_on_the_results": {"cautions": ["In cell 2, some interpolated modes away from Γ are imaginary, and are left out."]}}, "minimum_thermal_conductivity": {"method": "Cahill and Pohl's formula, for comparison, with the speeds of sound from Voigt's averages of VASP's r²SCAN+rVV10 elastic constants. For those a learned potential proposed how the ions follow a strain.", "known_error": "It reads high. For about 35 chalcogenides, the value at 300 K was a median 1.3 times the measured one, and 1.1 to 2.1 for eight in ten. Such cells' Young's moduli average about 14% under the measured ones, so the speeds are probably a little low.", "longitudinal_and_transverse_speeds_km_per_s": [2.34, 1.29], "at_300_k_w_per_m_k": 0.27, "at_high_temperature_w_per_m_k": 0.27}, "thermodynamics": {"method": "Our harmonic sums over the same r²SCAN+rVV10 modes of our DFT code, at constant volume.", "known_error": "They weren't checked against measurements. They leave out anharmonicity, expansion, the glass transition and the configurational entropy.", "heat_capacity_j_per_g_k": {"100 K": 0.192, "150 K": 0.222, "200 K": 0.236, "250 K": 0.243, "300 K": 0.247, "400 K": 0.251, "500 K": 0.253, "600 K": 0.254}, "vibrational_entropy_at_300_k_j_per_k_and_mole_of_atoms": 44.3, "zero_point_energy_mev_per_atom": 23.1}, "vibrations": {"method": "Our sums over the same harmonic r²SCAN+rVV10 modes and Allen–Feldman diffusivities of our DFT code, with the cells pooled. A participation ratio is 1 where all atoms share a mode's energy equally.", "known_error": "They weren't checked against measurements. In four cells of various glasses, VASP's wavenumbers agreed within about 5 cm⁻¹ (root mean square). So small a cell describes the lowest band poorly, and overstates a localised mode's participation ratio.", "columns": ["per cent of the modes", "their mean diffusivity in mm²/s", "per cent of the conductivity at 300 K", "their mean participation ratio at Γ", "per cent of the infrared intensity at Γ, by the Born charges of cells 1, 2, 3, 5 and 6"], "by_wavenumber_per_cm": {"0 to 20": [2.5, 0.501, 12.0, 0.29, 0.4], "20 to 40": [9.8, 0.276, 26.1, 0.42, 1.6], "40 to 60": [13.2, 0.192, 24.4, 0.44, 3.1], "60 to 80": [13.7, 0.139, 18.2, 0.46, 5.4], "80 to 100": [10.8, 0.089, 9.2, 0.38, 6.8], "100 to 120": [5.6, 0.044, 2.3, 0.24, 5.3], "120 to 140": [5.4, 0.027, 1.4, 0.17, 6.9], "140 to 160": [5.9, 0.026, 1.4, 0.15, 8.0], "160 to 180": [6.0, 0.02, 1.1, 0.11, 9.4], "180 to 200": [4.7, 0.017, 0.7, 0.1, 8.7], "200 to 220": [5.9, 0.02, 1.0, 0.1, 12.1], "220 to 240": [6.3, 0.021, 1.1, 0.11, 11.9], "240 to 260": [4.5, 0.017, 0.6, 0.09, 10.5], "260 to 280": [3.1, 0.007, 0.2, 0.07, 5.7], "280 to 300": [2.3, 0.006, 0.1, 0.05, 4.0], "300 to 320": [0.2, 0.0, 0.0, 0.03, 0.2]}}, "dielectric_response": {"method": "Perturbation theory in r²SCAN+rVV10 by our DFT code, on one shifted k-point, with the ions' part from the harmonic modes at Γ. One soft mode can dominate that part in a cell, so these are medians over cells 1, 2, 3, 5 and 6.", "known_error": "These weren't checked against measurements, and defect levels in a quenched cell's gap can inflate them. In 99 chalcogenide cells the electronic constant was a median 6% above that of a method in VASP, and the static one 9%. In cells 1, 2, 3, 5 and 6, the program warned that the k-points may be too few for this response.", "electronic_dielectric_constant": 12.2, "static_dielectric_constant": 19.5, "mean_born_charges_e": {"Ge": 2.23, "Se": -1.84, "Te": -0.95}}, "run_times": ["r²SCAN+rVV10 relaxation, perturbation theory with a field and Allen–Feldman sums in our DFT code, 5 runs (100 atoms): 1,105 to 1,322 s each on 16 vCPUs (AMD EPYC).", "r²SCAN+rVV10 relaxation, perturbation theory and Allen–Feldman sums in our DFT code (100 atoms): 1,130 s on 16 vCPUs (AMD EPYC)."]}